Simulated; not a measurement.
{"material": "Al(001) on YB₆(111) (calcium hexaboride structure)", "family": "metal films on borides", "design": {"metal": "Al(001)", "substrate": "YB6(111)"}, "interface": "Al(001) on YB₆(111) (calcium hexaboride structure)", "metal_structure": "fcc", "model": "A clean film on a clean face, at 0 K. It is strained to a common cell with at least six of its atoms to a layer, and never to a smaller one or a multiple of that, even where the two lattices match, so it usually meets the face at many different sites. The work of adhesion is the work to part them, or twice the metal's surface energy if that is less. The contact angle follows from it by the Young–Dupré equation.", "method": "r²SCAN+rVV10 with PAW at 450 eV, in the DFT code. The learned potential PET-MAD searched for the face's reconstruction and the film's placing, and DFT relaxed the lowest that it found, with the ceramic's lower half held and the film's outer layers rigid. There is no dipole correction. Each material's crystal and surface energy, and an insulator's band edges, were calculated once beforehand, and aren't among this design's timed runs.", "check_against_measurements": {"summary": "The work of adhesion was compared with published wetting, mostly read at second hand (Samsonov 1973, Passerone 2006 and 2007, and others). Nearly all is of liquid drops, whose works were divided by 0.78, the median ratio of the liquids' measured tensions to the calculated surface energies. On 18 pairs, changes were 1.21 J/m² off, against 1.36 for predicting none. All 18 were calculated to wet fully, though 13 were measured at over 90°, perhaps on oxidised faces. Each value is then twice the metal's surface energy, whatever the substrate. With one disputed pair, Cu on TiB₂, the method is no better than predicting no change. The height is unchecked. Those pairs are all on TiB₂, ZrB₂ and HfB₂, so the other borides are unchecked, as are films of Sb, Bi and compounds.", "properties": {"work of adhesion": {"bar": "missed, with an error in a change of 1.21 J/m² where at most 0.45 was allowed, and 55% of signs right where 80% were needed", "least_change_taken_as_resolved": "1.3 J/m²"}}}, "known_limit": "The work to part is the strained film's, while the metal's surface energy is the unstrained one. The contact angle, the cap on the work of adhesion and any interface energy therefore mix the two, and may be biased where the strain changes the film's area by over 5%, as it does in this cell. The size of that bias wasn't calculated.", "work_of_adhesion_J_per_m2": 1.68, "work_to_part_J_per_m2": 1.68, "work_to_part_before_sides_relax_J_per_m2": 2.22, "work_to_part_by_PET_MAD_J_per_m2": 1.45, "given_back_as_sides_relax_J_per_m2": {"film": 0.05, "ceramic": 0.49}, "contact_angle_degrees": 66, "metal_surface_energy_J_per_m2": 1.2, "ceramic_surface_energy_mean_of_both_faces_J_per_m2": 1.6, "first_layer_above_highest_ceramic_atom_angstrom": 1.77, "first_layer_to_nearest_ceramic_atom": {"Al–B": {"least_angstrom": 2.19, "mean_angstrom": 2.25, "film_atoms": 10, "film_atoms_near_the_least": 10, "near_means_within_angstrom": 0.35}, "Al–Y": {"least_angstrom": 3.08, "mean_angstrom": 3.3, "film_atoms": 10, "film_atoms_near_the_least": 8, "near_means_within_angstrom": 0.35}}, "in_the_top_angstrom_of_a_cell_of_the_bare_face": "6 B and 1 Y", "area_angstrom2": 86.7, "film_principal_strains": [0.064, 0.0238], "angle_as_laid_between_film_shortest_in_plane_bond_and_face_shortest_repeat_degrees": 0.0, "k_mesh": [5, 2, 1], "crystals": ["YB₆ is indexed in Pm-3m, with a = 4.084 Å, as DFT relaxed it. It started from the Materials Project's entry mp-2203, which PET-MAD relaxed first."], "structure_relaxed_by_PET_MAD": {"cell_angstrom": [[5.776, 0.0, 0.0], [2.888, 15.007, 0.0], [0.0, 0.0, 26.743]], "elements": ["B", "B", "B", "B", "B", "B", "B", "B", "B", "Y", "Y", "Y", "B", "B", "B", "B", "B", "B", "B", "B", "B", "B", "B", "B", "B", "B", "B", "B", "B", "B", "Y", "Y", "Y", "B", "B", "B", "B", "B", "B", "B", "B", "B", "B", "B", "B", "B", "B", "B", "B", "B", "B", "Y", "Y", "Y", "B", "B", "B", "B", "B", "B", "B", "B", "B", "B", "B", "B", "B", "B", "B", "B", "B", "B", "Y", "Y", "Y", "B", "B", "B", "B", "B", "B", "B", "B", "B", "Al", "Al", "Al", "Al", "Al", "Al", "Al", "Al", "Al", "Al", "Al", "Al", "Al", "Al", "Al", "Al", "Al", "Al", "Al", "Al", "Al", "Al", "Al", "Al", "Al", "Al", "Al", "Al", "Al", "Al", "Al", "Al", "Al", "Al", "Al", "Al", "Al", "Al", "Al", "Al"], "positions_angstrom": [[3.692, 4.54, 5.501], [6.58, 9.542, 5.501], [3.692, 14.544, 5.501], [2.086, 4.538, 5.502], [4.974, 9.541, 5.502], [7.862, 14.543, 5.502], [5.777, 0.928, 5.5], [2.888, 5.93, 5.5], [5.777, 10.932, 5.5], [2.886, 1.671, 6.113], [5.774, 6.673, 6.113], [2.886, 11.676, 6.113], [4.915, 3.833, 6.274], [2.027, 8.835, 6.274], [4.915, 13.837, 6.274], [0.862, 3.832, 6.275], [3.75, 8.835, 6.275], [6.638, 13.837, 6.275], [5.776, 2.34, 6.273], [2.888, 7.342, 6.273], [5.776, 12.345, 6.273], [0.869, 2.832, 7.724], [3.757, 7.835, 7.724], [6.645, 12.837, 7.724], [4.907, 2.833, 7.724], [2.018, 7.835, 7.724], [4.907, 12.837, 7.724], [5.776, 4.338, 7.724], [2.888, 9.341, 7.724], [5.776, 14.343, 7.724], [5.776, 0.007, 8.303], [2.888, 5.01, 8.303], [5.776, 10.012, 8.303], [2.018, 2.17, 8.683], [4.906, 7.172, 8.683], [7.794, 12.174, 8.683], [3.758, 2.17, 8.683], [6.646, 7.172, 8.683], [3.758, 12.174, 8.683], [2.888, 0.663, 8.683], [5.776, 5.665, 8.683], [2.888, 10.667, 8.683], [3.763, 1.173, 10.083], [6.652, 6.162, 10.113], [3.762, 11.169, 10.106], [2.016, 1.171, 10.084], [4.902, 6.16, 10.114], [7.793, 11.166, 10.106], [2.888, 2.686, 10.102], [5.775, 7.667, 10.111], [2.888, 12.685, 10.091], [5.776, 3.322, 10.954], [2.888, 8.365, 11.016], [5.779, 13.221, 10.761], [4.913, 0.52, 11.024], [2.015, 5.511, 11.108], [4.904, 10.498, 11.066], [0.865, 0.518, 11.025], [3.762, 5.509, 11.108], [6.649, 10.496, 11.066], [2.887, 3.997, 11.092], [5.775, 8.984, 11.078], [2.888, 14.021, 11.013], [3.766, 4.473, 12.548], [6.65, 9.5, 12.511], [3.76, 14.508, 12.447], [2.011, 4.473, 12.548], [4.902, 9.501, 12.512], [7.793, 14.508, 12.445], [5.777, 1.013, 12.481], [2.889, 6.028, 12.572], [5.777, 10.999, 12.508], [2.884, 1.478, 12.688], [5.776, 6.457, 12.854], [2.882, 11.814, 12.825], [4.902, 3.798, 13.581], [2.017, 8.929, 13.576], [4.935, 13.833, 13.357], [0.874, 3.802, 13.581], [3.759, 8.93, 13.576], [6.619, 13.834, 13.356], [5.778, 2.271, 13.571], [2.889, 7.396, 13.58], [5.78, 12.368, 13.403], [10.076, 17.05, 15.313], [13.028, 17.048, 15.315], [12.98, 19.796, 15.47], [12.985, 22.627, 15.366], [13.011, 25.383, 15.333], [12.982, 28.342, 15.383], [10.125, 19.796, 15.472], [10.119, 22.63, 15.371], [15.865, 25.388, 15.33], [15.897, 28.339, 15.38], [8.674, 15.175, 17.172], [11.562, 15.138, 17.144], [11.558, 18.172, 17.376], [11.557, 21.189, 17.346], [11.557, 24.089, 17.35], [11.557, 26.99, 17.289], [14.445, 18.207, 17.376], [14.444, 21.16, 17.343], [14.446, 24.101, 17.335], [14.444, 27.072, 17.318], [10.115, 16.635, 19.248], [13.003, 16.635, 19.248], [13.003, 19.636, 19.248], [13.003, 22.638, 19.248], [13.003, 25.639, 19.248], [13.003, 28.64, 19.248], [10.115, 19.636, 19.248], [10.115, 22.638, 19.248], [15.891, 25.639, 19.248], [15.891, 28.64, 19.248], [8.67, 15.134, 21.243], [11.559, 15.134, 21.243], [11.559, 18.136, 21.243], [11.559, 21.137, 21.243], [11.559, 24.138, 21.243], [11.559, 27.14, 21.243], [14.447, 18.136, 21.243], [14.447, 21.137, 21.243], [14.447, 24.138, 21.243], [14.447, 27.14, 21.243]]}, "structure_relaxed_by_DFT": {"cell_angstrom": [[5.776, 0.0, 0.0], [2.888, 15.007, 0.0], [0.0, 0.0, 26.743]], "elements": ["B", "B", "B", "B", "B", "B", "B", "B", "B", "Y", "Y", "Y", "B", "B", "B", "B", "B", "B", "B", "B", "B", "B", "B", "B", "B", "B", "B", "B", "B", "B", "Y", "Y", "Y", "B", "B", "B", "B", "B", "B", "B", "B", "B", "B", "B", "B", "B", "B", "B", "B", "B", "B", "Y", "Y", "Y", "B", "B", "B", "B", "B", "B", "B", "B", "B", "B", "B", "B", "B", "B", "B", "B", "B", "B", "Y", "Y", "Y", "B", "B", "B", "B", "B", "B", "B", "B", "B", "Al", "Al", "Al", "Al", "Al", "Al", "Al", "Al", "Al", "Al", "Al", "Al", "Al", "Al", "Al", "Al", "Al", "Al", "Al", "Al", "Al", "Al", "Al", "Al", "Al", "Al", "Al", "Al", "Al", "Al", "Al", "Al", "Al", "Al", "Al", "Al", "Al", "Al", "Al", "Al"], "positions_angstrom": [[3.692, 4.54, 5.501], [6.58, 9.542, 5.501], [3.692, 14.544, 5.501], [2.086, 4.538, 5.502], [4.974, 9.541, 5.502], [7.862, 14.543, 5.502], [5.777, 0.928, 5.5], [2.888, 5.93, 5.5], [5.777, 10.932, 5.5], [2.886, 1.671, 6.113], [5.774, 6.673, 6.113], [2.886, 11.676, 6.113], [4.915, 3.833, 6.274], [2.027, 8.835, 6.274], [4.915, 13.837, 6.274], [0.862, 3.832, 6.275], [3.75, 8.835, 6.275], [6.638, 13.837, 6.275], [5.776, 2.34, 6.273], [2.888, 7.342, 6.273], [5.776, 12.345, 6.273], [0.869, 2.832, 7.724], [3.757, 7.835, 7.724], [6.645, 12.837, 7.724], [4.907, 2.833, 7.724], [2.018, 7.835, 7.724], [4.907, 12.837, 7.724], [5.776, 4.338, 7.724], [2.888, 9.341, 7.724], [5.776, 14.343, 7.724], [5.776, 0.007, 8.303], [2.888, 5.01, 8.303], [5.776, 10.012, 8.303], [2.018, 2.17, 8.683], [4.906, 7.172, 8.683], [7.794, 12.174, 8.683], [3.758, 2.17, 8.683], [6.646, 7.172, 8.683], [3.758, 12.174, 8.683], [2.888, 0.663, 8.683], [5.776, 5.665, 8.683], [2.888, 10.667, 8.683], [3.76, 1.173, 10.093], [6.654, 6.16, 10.118], [3.76, 11.166, 10.111], [2.018, 1.173, 10.093], [4.901, 6.159, 10.118], [7.793, 11.165, 10.111], [2.889, 2.684, 10.113], [5.777, 7.664, 10.116], [2.888, 12.682, 10.099], [5.776, 3.333, 10.911], [2.886, 8.38, 10.969], [5.775, 13.296, 10.681], [4.91, 0.517, 11.038], [2.015, 5.506, 11.117], [4.901, 10.492, 11.075], [0.868, 0.516, 11.038], [3.765, 5.504, 11.117], [6.651, 10.49, 11.074], [2.89, 3.995, 11.107], [5.775, 8.98, 11.082], [2.889, 14.024, 11.02], [3.77, 4.473, 12.559], [6.652, 9.493, 12.518], [3.762, 14.508, 12.461], [2.01, 4.474, 12.559], [4.896, 9.496, 12.517], [7.793, 14.51, 12.461], [5.778, 1.017, 12.486], [2.89, 6.036, 12.572], [5.776, 11.004, 12.504], [2.892, 1.448, 12.643], [5.786, 6.548, 12.733], [2.88, 11.862, 12.758], [4.904, 3.792, 13.602], [2.012, 8.921, 13.594], [4.935, 13.833, 13.388], [0.876, 3.794, 13.603], [3.759, 8.927, 13.596], [6.62, 13.833, 13.389], [5.779, 2.28, 13.57], [2.887, 7.392, 13.605], [5.777, 12.367, 13.403], [10.097, 17.028, 15.3], [13.017, 17.018, 15.303], [13.005, 19.794, 15.482], [13.02, 22.614, 15.351], [13.007, 25.423, 15.3], [12.954, 28.474, 15.447], [10.115, 19.796, 15.482], [10.089, 22.612, 15.355], [15.884, 25.421, 15.303], [15.934, 28.472, 15.446], [8.67, 15.232, 17.232], [11.561, 15.14, 17.231], [11.561, 18.214, 17.379], [11.558, 21.204, 17.343], [11.557, 24.072, 17.33], [11.559, 26.965, 17.248], [14.446, 18.196, 17.368], [14.448, 21.173, 17.354], [14.442, 24.119, 17.33], [14.443, 27.088, 17.294], [10.114, 16.65, 19.271], [13.002, 16.65, 19.271], [13.002, 19.652, 19.271], [13.002, 22.653, 19.271], [13.002, 25.654, 19.271], [13.002, 28.656, 19.271], [10.114, 19.652, 19.271], [10.114, 22.653, 19.271], [15.891, 25.654, 19.271], [15.891, 28.656, 19.271], [8.67, 15.149, 21.266], [11.558, 15.149, 21.266], [11.558, 18.151, 21.266], [11.558, 21.152, 21.266], [11.558, 24.154, 21.266], [11.558, 27.155, 21.266], [14.446, 18.151, 21.266], [14.446, 21.152, 21.266], [14.446, 24.154, 21.266], [14.446, 27.155, 21.266]]}, "notes_on_the_results": {"warnings": ["The ceramic's top, from which the height is taken, is at its highest B, and 0.32 Å above the bare face's. Of the atoms in its outer 1 Å, 8 of 18 B have risen by 0.10 to 0.32 Å. The rest have kept their heights within 0.1 Å."]}, "run_times": ["search of a film's placings with PET-MAD (124 atoms): 90 s on 16 vCPUs (AMD EPYC).", "r²SCAN+rVV10 relaxation of a slab, 5 runs (40 to 124 atoms): 22 to 212 s each on 16 vCPUs (AMD EPYC)."]}